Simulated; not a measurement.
{"formula": "WMoS4", "space_group": "Cmm2", "property": "lattice thermal conductivity", "of": {"temperature_K": 300}, "method": {"name": "harmonic phonons by finite displacements in r²SCAN+rVV10", "program": "Our DFT code for the forces and phonopy 4.13 for the interpolation, with our own scripts for the force constants and sums", "known_error": "In our tests of r²SCAN, 11 of 136 crystals with a measured structure had an imaginary mode, and in 7 crystals whose lowest mode was at 20i to 73i cm⁻¹, VASP's lay within 9 cm⁻¹ of it."}, "notes": ["Wavevectors q are in the reciprocal axes of the conventional cell. After ≡ comes the shortest equivalent one.", "The values leave out spin–orbit coupling."], "caution": "The crystal's structure or ground state is in some doubt; see the notes after the results.", "structure": {"cell": {"a": 3.179, "b": 12.644, "c": 5.488}, "sites": [["W", "2a", 0, 0, 0], ["Mo", "2b", 0, 0.5, 0.4978], ["S", "4e", 0, 0.1233, 0.3318], ["S", "4e", 0, 0.3769, 0.833]], "relaxed_in": "r²SCAN+rVV10", "starting_structure": "a calculated one from the Open Quantum Materials Database"}, "values": {"conductivity_W_per_m_K": null}, "ground_state": {"method": "r²SCAN+rVV10", "program": "our DFT code", "energy_above_hull_meV_per_atom": 3, "magnetic_order": "none"}, "notes_on_the_results": {"notes": ["No conductivity was calculated, since the Boltzmann equation needs every phonon to be real.", "There are imaginary modes at 1 of the 12 wavevectors that were calculated. The lowest calculated mode is 19i cm⁻¹ at the zone-boundary point q = (1, 0, 0) ≡ (0, 1, 0). It has 45% of its kinetic energy on W, 32% on S and 24% on Mo, and moves the atoms mostly along c. So the crystal would probably distort at 0 K, unless zero-point motion prevents it. Heat can make such a structure stable, which harmonic phonons can't show.", "The remaining notes are on the crystal's structure and ground state.", "At its size, the gap in r²SCAN+rVV10 is typically 20 to 40% too narrow, by our tests, and can be under half the real one."]}, "run_times": {"this_property": ["Our DFT code, r²SCAN+rVV10 single point, 13 runs (6 atoms, 288 k-points): 13 to 19 s each on 4 vCPUs (AMD EPYC), summing to 3.4 min.", "Our DFT code, r²SCAN+rVV10 single point, 81 runs: from 8 s (12 atoms, 144 k-points) to 52 s (36 atoms, 48 k-points) on 16 vCPUs, summing to 30 min.", "Our DFT code, r²SCAN DFPT permittivity and Born charges with their ground state (6 atoms, 160 k-points, further k-points of its own for the field's response): 11 s on 16 vCPUs (AMD EPYC).", "phonopy, phonon spectrum and thermal properties from given force constants (6 atoms): 2 s on 4 vCPUs (AMD EPYC).", "phonopy, phonon density of states from given force constants (6 atoms): 2 s on 4 vCPUs (Intel Xeon).", "Together these used 8.3 vCPU-hours."]}}